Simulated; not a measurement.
{"formula": "C15H15NO5", "space_group": "P-1", "property": "orbital make-up of the electronic states", "method": {"name": "r²SCAN+rVV10, with Löwdin's projections of the states", "program": "our DFT code", "known_error": "In our tests on 61 crystals, our DFT code and VASP agreed within 0.05 eV on a centre and 1 point on a share nine times in ten, but another choice of orbitals often changes a share by 10 to 60% of itself, and typically moves a centre by 0.1 eV, or by 0.3 for an early metal's d and 0.7 for a metal's p."}, "notes": ["Our DFT code projects the states on free atoms' orbitals, made orthogonal by Löwdin's method, and our own script averages over energy, so counts and shares are approximate.", "A shell's centre is the mean energy of the middle 80% of its filled states, over all its element's atoms, and its marks are the means around their 10% and 90% points. Its count includes its share of the bonds, so a formally empty shell has one too.", "Energies are from the valence-band top, and states are counted down to −12 eV. A shell may have gaps between its marks, so its centre is a mean and needn't be a level. Weight in a distant band can pull a mark far out, and the centre too.", "The shares of the highest filled and the lowest empty state are means over any states that are degenerate with them. Those within 0.3 eV can differ, since a flatter band nearby can outweigh that state.", "The rest of the states lies in shells that aren't named, such as most elements' outer s, or in no orbital, as between the atoms.", "The remaining notes are on the crystal's structure and ground state.", "In a crystal of molecules, the gap in r²SCAN+rVV10 was typically 35 to 45% narrower than by G₀W₀ in our tests."], "caution": "Some of these results are doubtful; see the notes after them.", "values": {"filled_shells": {"C 2p": {"electrons_per_atom": 2.7, "centre_eV": -5.16, "lower_mark_eV": -9.7, "upper_mark_eV": -1.1}, "H 1s": {"electrons_per_atom": 0.6, "centre_eV": -6.15, "lower_mark_eV": -10.2, "upper_mark_eV": -3.3}, "O 2p": {"electrons_per_atom": 4.7, "centre_eV": -3.85, "lower_mark_eV": -8.0, "upper_mark_eV": -1.1}, "N 2p": {"electrons_per_atom": 3.6, "centre_eV": -6.78, "lower_mark_eV": -11.3, "upper_mark_eV": -1.8}}, "shares_within_0.3_eV_of_the_valence_band_top_percent": {"C 2p": 68, "O 2p": 17, "N 2p": 12, "H 1s": 1, "the rest": 1}, "shares_within_0.3_eV_of_the_conduction_band_bottom_percent": {"C 2p": 79, "N 2p": 11, "O 2p": 7, "H 1s": 1, "the rest": 2}, "shares_of_the_highest_filled_state_percent": {"C 2p": 65, "O 2p": 17, "N 2p": 15, "H 1s": 2, "the rest": 1}, "shares_of_the_lowest_empty_state_percent": {"C 2p": 78, "N 2p": 11, "O 2p": 8, "H 1s": 1, "the rest": 3}}, "structure": {"cell": {"a": 8.46, "b": 8.771, "c": 10.652, "alpha": 113.87, "beta": 90.69, "gamma": 117.5}, "sites": [["C", "2i", 0.0275, 0.3833, 0.3197], ["C", "2i", 0.0425, 0.2258, 0.4561], ["C", "2i", 0.0284, 0.4544, 0.7965], ["C", "2i", 0.0596, 0.7703, 0.6453], ["C", "2i", 0.0625, 0.2547, 0.8823], ["C", "2i", 0.1274, 0.4417, 0.8951], ["C", "2i", 0.1503, 0.2226, 0.9697], ["C", "2i", 0.2105, 0.5281, 0.3878], ["C", "2i", 0.2251, 0.3681, 0.5223], ["C", "2i", 0.2593, 0.9242, 0.7067], ["C", "2i", 0.308, 0.5205, 0.4883], ["C", "2i", 0.2867, 0.6018, 0.0049], ["C", "2i", 0.3091, 0.3823, 0.0757], ["C", "2i", 0.3375, 0.1853, 0.165], ["C", "2i", 0.3737, 0.57, 0.0944], ["H", "2i", 0.0267, 0.8921, 0.5175], ["H", "2i", 0.0601, 0.8646, 0.2005], ["H", "2i", 0.0956, 0.6797, 0.2757], ["H", "2i", 0.1012, 0.0773, 0.9545], ["H", "2i", 0.196, 0.737, 0.8403], ["H", "2i", 0.2162, 0.1557, 0.2081], ["H", "2i", 0.2789, 0.6462, 0.3615], ["H", "2i", 0.302, 0.3615, 0.6002], ["H", "2i", 0.3055, 0.0686, 0.0597], ["H", "2i", 0.3236, 0.9924, 0.467], ["H", "2i", 0.4389, 0.9672, 0.3576], ["H", "2i", 0.4502, 0.6345, 0.5385], ["H", "2i", 0.445, 0.2009, 0.2343], ["H", "2i", 0.4654, 0.8806, 0.0909], ["H", "2i", 0.4942, 0.69, 0.1787], ["O", "2i", 0.3266, 0.9715, 0.37], ["O", "2i", 0.3396, 0.948, 0.8203], ["O", "2i", 0.3372, 0.0208, 0.643], ["O", "2i", 0.3441, 0.7769, 0.017], ["O", "2i", 0.4095, 0.3677, 0.1634], ["N", "2i", 0.0731, 0.6101, 0.7821]], "relaxed_in": "r²SCAN+rVV10", "starting_structure": "a measured one from the Crystallography Open Database"}, "ground_state": {"method": "r²SCAN+rVV10", "program": "our DFT code", "energy_above_hull_meV_per_atom": 184, "magnetic_order": "none"}, "notes_on_the_results": {"notes": ["What a shell has below the lowest energy that is counted, as in the 2s bands of N, O and F, is left out, so its count can be short. That limit may run through a band here, so the marks and centres of H 1s and N 2p may depend on it.", "The remaining notes are on the crystal's structure and ground state.", "Its volume ends 7% smaller than in the measured structure from which it began. The calculation leaves out thermal and zero-point expansion."]}, "run_times": {"this_property": ["Our DFT code, r²SCAN+rVV10 single point with density of states (72 atoms, 48 k-points, 384-point k-mesh for the density of states): 7.1 min on 16 vCPUs (Intel Xeon)."]}}